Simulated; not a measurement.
{"formula": "FrAuBr3", "space_group": "I4/mmm", "property": "relaxed structure and formation energy", "method": {"name": "r²SCAN+rVV10", "program": "dft", "known_error": "On compounds with a large volume per atom in our tests, it missed measured formation enthalpies by 0.06 eV per atom and volumes by 1.7% on average."}, "notes": ["The values with spin–orbit coupling rest on a further run, with no atom moved. All the others leave it out.", "The hull is built from a list of measured and predicted phases of these elements, in the same method. Most of those were relaxed by a learned potential and then loosely by DFT, which in a few left the potential's cell as it was.", "A label such as Au1 counts that element's sites, in the structure's order.", "The formation energy is relative to bcc Fr (a calculated form, as the solid has never been made), fcc Au and solid Br₂.", "Nearly all the compounds of Fr from which the hull is built are copies of like elements' compounds, so a missing competing phase is likelier than usual.", "Francium has no stable isotope, so this crystal is radioactive."], "caution": "Some of these results are doubtful; see the notes after them.", "values": {"formation_energy_eV_per_atom": -1.01, "energy_above_hull_meV_per_atom": 0, "band_gap_eV": 0.54, "gap_is_direct": false, "least_direct_gap_eV": 0.58, "density_g_per_cm3": 6.47, "volume_Å3_per_atom": 33.84, "magnetic_order": "none", "formation_energy_with_spin_orbit_eV_per_atom": -1.004, "band_gap_with_spin_orbit_eV": 0.49, "least_direct_gap_with_spin_orbit_eV": 0.53, "dimensions_of_bonding": 3, "is_polar": false, "nearest_neighbours_Å": {"Au–Br": 2.44, "Fr–Br": 3.88}, "neighbours": {"Fr": "12 Br (4 at 3.88 and 8 at 3.94 Å) [FrBr₁₂ cuboctahedron]", "Au1": "6 Br (2 at 2.44 and 4 at 2.97 Å, the nearest two 180° apart)", "Au2": "6 Br (4 at 2.49 and 2 at 3.23 Å) [AuBr₄ square]", "Br1": "2 Au at 2.44 and 3.23 Å (180° apart) and 4 Fr at 3.88 Å", "Br2": "2 Au at 2.49 and 2.97 Å (180° apart) and 4 Fr at 3.94 Å"}, "lowest_mixture_of_other_formulas": [{"formula": "FrAuBr4", "space_group": "C2/c", "share_of_atoms": 0.8, "formation_energy_eV_per_atom": -0.857, "structure_is_by_analogy": true}, {"formula": "FrBr", "space_group": "Pm-3m", "share_of_atoms": 0.133, "formation_energy_eV_per_atom": -1.992, "structure_is_by_analogy": true}, {"formula": "Au", "share_of_atoms": 0.067}], "energy_above_that_mixture_meV_per_atom": -60}, "structure": {"cell": {"a": 7.726, "c": 11.339}, "sites": [["Fr", "4d", 0, 0.5, 0.25], ["Au", "2a", 0, 0, 0], ["Au", "2b", 0, 0, 0.5], ["Br", "4e", 0, 0, 0.2156], ["Br", "8h", 0.272, 0.272, 0]], "relaxed_in": "r²SCAN+rVV10", "before_relaxation": {"source": "a guess, made by putting other elements into another crystal's structure, with its cell estimated from like compounds, by learned potentials and a fit to DFT's volumes", "space_group": "C2/m", "cell": {"a": 13.653, "b": 7.621, "c": 8.095, "beta": 121.81}, "sites": [["Fr", "4i", 0.247, 0, 0.7509], ["Au", "2a", 0, 0, 0], ["Au", "2d", 0, 0.5, 0.5], ["Br", "4i", 0.2107, 0, 0.174], ["Br", "8j", 0.0179, 0.2642, 0.2979]]}}, "notes_on_the_results": {"notes": ["DFT reaches this structure both by itself and after a learned potential has taken the relaxation's first steps. No distortion of lower symmetry was looked for, except any that an order of spins or orbitals brings, so the crystal may be unstable against one.", "With a gap as narrow as this crystal's, r²SCAN+rVV10 can put the wrong valley lowest, as it does in Ge.", "The crystal's relaxation began in space group C2/m with 10 atoms in the primitive cell, and ended within 0.03 Å of the higher symmetry of space group I4/mmm.", "Through its 6 Br, each Au shares corners with 6 Au (Au–Br–Au 180°). That count leaves out Fr.", "Another structure of this formula, one built by analogy with a form of RbAuBr₃, in space group C2/m, is level with the crystal, and has nearly the same volume.", "The relaxed crystal is itself among the listed phases, one built by analogy with a form of CsAuBr₃.", "No moments survive from a start with parallel spins.", "The band gap is indirect, from a point near k = (0.42, 0, 0.02) to a point near k = (0.5, 0, 0.14). At their nearest, the two edges' k-points lie 0.11 Å⁻¹ apart. The least direct gap lies at a point near k = (0.45, 0, 0.01). Here k is in the reciprocal axes of the conventional cell.", "In our tests on compounds of Rh, Ir, Pd, Pt or Au with oxygen or a halogen, so narrow a gap in r²SCAN+rVV10 was typically 45 to 65% narrower than HSE06's, which may itself be too wide."]}, "run_times": {"relaxation_and_ground_state": ["The learned potential PET-MAD, first guess at the structure, which DFT may not use (10 atoms): 12 s on 4 vCPUs (AMD EPYC).", "r²SCAN+rVV10 single point, 3 runs (10 atoms): from 36 s (48 k-points) to 2.2 min (3×3×3 k-mesh, spin-polarised) on 4 vCPUs (Intel Xeon), summing to 4.3 min.", "r²SCAN+rVV10 single point, 2 runs (10 atoms, 128 k-points): 13 to 18 s each on 16 vCPUs (Intel Xeon).", "r²SCAN+rVV10 relaxation, 4 runs (10 atoms): from 26 s (3×3×3 k-mesh, 2 steps) to 1.8 min (60 k-points, 10 steps) on 16 vCPUs, summing to 3.4 min.", "r²SCAN+rVV10 single point with band energies, 3 runs (10 atoms, 72 k-points): from 17 s (bands at 60 k-points) to 37 s (bands at 52 k-points) on 16 vCPUs (Intel Xeon), summing to 80 s.", "r²SCAN+rVV10 single point with band energies (10 atoms, 72 k-points, bands at 15 k-points): 84 s on 4 vCPUs (Intel Xeon).", "r²SCAN+rVV10+SOC single point with band energies (10 atoms, 48 k-points, bands at 12 k-points): 83 s on 16 vCPUs (Intel Xeon).", "Together these used 2.2 vCPU-hours."]}}